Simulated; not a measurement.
{"material": "CuGa2", "structure_type": "space group P4/mmm", "space_group": "P4/mmm (123)", "method": "Plane-wave PAW DFT, on a perfect, fully ordered crystal. r²SCAN, PBEsol and RPBE each relaxed it at 0 K within its space group, and searched its primitive cell for a lower electronic or magnetic state. Each keeps its own lattice. The main method is r²SCAN, whose lattice and moments any further method takes, with no such search. Spin–orbit coupling is left out unless it's named. The linearised Boltzmann equation was solved with harmonic phonons and their couplings from density-functional perturbation theory. It leaves out thermal expansion, anharmonicity, defects, and scattering by other electrons or by spins. A mean resistivity is that of the mean conductivity. A mean free path is the Fermi surface's ρλ over the resistivity, unless it's weighted by the current.", "lab_check": "This method missed its lab check. At room temperature the main method differed from the measured phonon-limited resistivities of 10 compounds by a factor of 1.6 on average (7 too low). Studies of one compound can differ by 70%. It differed from 16 less certain values, most of which include defects' resistance, by a factor of 1.9 on average (15 too low).", "conventional_cell_by_method": {"r²SCAN": {"a_A": 2.8161, "c_A": 5.7417}, "PBEsol": {"a_A": 2.8019, "c_A": 5.7466}, "RPBE": {"a_A": 2.8938, "c_A": 5.9133}}, "primitive_cell_in_r²SCAN": {"vectors_A": [[2.8161, 0.0, 0.0], [0.0, 2.8161, 0.0], [0.0, 0.0, 5.7417]], "fractional_sites": [["Cu", 0.0, 0.0, 0.0], ["Ga", 0.5, 0.5, 0.2832], ["Ga", 0.5, 0.5, 0.7168]]}, "by_method": {"r²SCAN": {"resistivity_uohm_cm": {"295 K": {"along a": 6.4, "along c": 9.32, "mean": 7.15}, "373 K": {"along a": 8.2, "along c": 12.0, "mean": 9.16}, "673 K": {"along a": 15.1, "along c": 22.0, "mean": 16.8}}, "at_295_K": {"mean_free_path_nm": {"along a": 14.0, "along c": 14.1}, "current_weighted_mean_free_path_nm": {"along a": 14.6, "along c": 14.3}}, "on_the_0_K_Fermi_surface": {"electron_phonon_coupling": 0.376, "transport_coupling": {"along a": 0.41, "along c": 0.349}, "log_mean_phonon_meV": 13.9, "squared_plasma_energy_eV2": {"along a": 72.3, "along c": 42.5}}}, "PBEsol": {"resistivity_uohm_cm": {"295 K": {"along a": 6.29, "along c": 8.5, "mean": 6.89}, "373 K": {"along a": 8.06, "along c": 10.9, "mean": 8.82}, "673 K": {"along a": 14.8, "along c": 20.0, "mean": 16.2}}, "at_295_K": {"mean_free_path_nm": {"along a": 13.9, "along c": 14.2}, "current_weighted_mean_free_path_nm": {"along a": 14.5, "along c": 14.5}}, "on_the_0_K_Fermi_surface": {"electron_phonon_coupling": 0.367, "transport_coupling": {"along a": 0.397, "along c": 0.338}, "log_mean_phonon_meV": 13.5, "squared_plasma_energy_eV2": {"along a": 71.3, "along c": 45.3}}}, "RPBE": {"resistivity_uohm_cm": {"295 K": {"along a": 8.49, "along c": 10.1, "mean": 8.97}, "373 K": {"along a": 10.8, "along c": 12.9, "mean": 11.5}, "673 K": {"along a": 19.9, "along c": 23.7, "mean": 21.0}}, "at_295_K": {"mean_free_path_nm": {"along a": 10.7, "along c": 10.9}, "current_weighted_mean_free_path_nm": {"along a": 11.2, "along c": 11.1}}, "on_the_0_K_Fermi_surface": {"electron_phonon_coupling": 0.468, "transport_coupling": {"along a": 0.489, "along c": 0.422}, "log_mean_phonon_meV": 11.8, "squared_plasma_energy_eV2": {"along a": 66.1, "along c": 48.2}}}}, "mean_resistivity_at_295_K": {"range_across_methods_as_percent_of_their_mean": 27.0, "over_copper's_in_the_same_functional": {"r²SCAN": 4.31, "PBEsol": 4.25, "RPBE": 4.81}}, "convergence_in_r²SCAN_at_295_K": {"meshes": {"electrons": [20, 20, 12], "phonons": [5, 5, 3], "scattering": [20, 20, 12]}, "compared_with": {"electrons": [28, 28, 15], "phonons": [7, 7, 5], "scattering": [28, 28, 18]}, "largest_change_of_the_resistivity_along_an_axis_percent": 0.1}, "run_times": ["r²SCAN relaxation of the crystal, with a search for lower electronic states, in the DFT code (3 atoms): 26 s on 32 vCPUs (AMD EPYC).", "PBEsol relaxation of the crystal, with a search for lower electronic states, in the DFT code (3 atoms): 52 s on 32 vCPUs (Intel Xeon).", "RPBE relaxation of the crystal, with a search for lower electronic states, in the DFT code (3 atoms): 56 s on 32 vCPUs (Intel Xeon).", "r²SCAN phonons and phonon-limited resistivity, in the DFT code, 2 runs (3 atoms): 539 to 1,603 s each on 32 vCPUs (AMD EPYC, Intel Xeon).", "PBEsol phonons and phonon-limited resistivity, in the DFT code (3 atoms): 334 s on 32 vCPUs (Intel Xeon).", "RPBE phonons and phonon-limited resistivity, in the DFT code (3 atoms): 54 s on one H100.", "r²SCAN phonons and phonon-limited resistivity, in the DFT code (3 atoms): 80 s on one H100.", "PBEsol phonons and phonon-limited resistivity, in the DFT code (3 atoms): 45 s on one H100.", "RPBE phonons and phonon-limited resistivity, in the DFT code (3 atoms): 383 s on 32 vCPUs (AMD EPYC)."]}